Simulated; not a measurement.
{"reaction": "CuCp(PMe3) → CuCp + PMe3", "what": "Loss of PMe3 from (cyclopentadienyl)(trimethylphosphine)copper as a neutral molecule, in the gas", "ligands": {"Cp": "cyclopentadienyl", "PMe3": "trimethylphosphine"}, "about": "Each species is calculated as one uncharged molecule in vacuum, in its lowest form found, whatever its form in a real solid, liquid or vapour. Molecules are chosen to fill series, and some have never been made.", "series": ["Loss of L from CuCpL as a neutral molecule, in the gas", "Loss of PMe3 from Cu(PMe3)Z as a neutral molecule, in the gas"], "method": {"program": "The DFT code, in Gaussian basis sets, with all electrons and scalar relativity (X2C).", "structures": "Shapes, conformers and spins were searched with the learned potential OrbMol-v2. The lowest few of each spin were then relaxed in PBE0-D3(BJ), which also gave the harmonic vibrations. That used x2c-TZVPPall on C and H, and the energies' basis on other atoms.", "energies": "Single points on those structures, each with a search for lower electronic states, in x2c-TZVPPall (quadruple zeta from K on) with added diffuse functions, and with no counterpoise correction. Open shells are unrestricted, and so is a singlet where that lowers it. Each species has the spin that is lowest in ωB97M-V, which is the main method. ωB97M(2) is a double hybrid. Its second-order term can fail badly for a partly filled d shell, above all in the first row.", "CCSD(T)": "On restricted Hartree–Fock orbitals, in x2c-TZVPPall, plus MP2's change on going to x2c-QZVPPall with added diffuse functions. Hf to Hg instead have cc-pwCVTZ-PP and cc-pwCVQZ-PP, with core potentials. The valence is correlated, with any shells just under it, and the rest is frozen. It isn't extrapolated to a complete basis.", "thermal_terms": "An ideal gas at 1 bar, of rigid rotors with PBE0-D3(BJ)'s unscaled harmonic vibrations. The entropy of modes under about 100 cm⁻¹ is damped by Grimme's formula. Only one conformer counts, so entropies and free energies of floppy molecules are rough. All the methods share these terms, and the spin–orbit shift.", "charges_and_bond_orders": "Intrinsic charges and spin populations come from the DFT code's own form of intrinsic atomic orbitals, and bond orders are Wiberg–Mayer indices in similar orbitals.", "spin_orbit_coupling": "Only degenerate radicals' first-order lowering is counted, from their PBE0 orbitals, or for a free atom from the DFT code's built-in PBE atom."}, "check_against_measurements": "On 25 measured binding enthalpies of neutral ligands (mostly CO on transition metals, and amines and ethers on group 13), ωB97M-V is off by a mean of 13 kJ/mol (12%), and misses the marks that were set beforehand. Its changes between like molecules are 52% off, and 23 of the 27 clear ones have the right sign. The other methods' mean errors are PBE0-D3(BJ) 14% (a miss), r²SCAN-D4 17% (a miss), ωB97M(2) 27% (a miss), CCSD(T) 9.9% on 18. CCSD(T)'s leaves out 2 cases with a free Cu atom or opposed spins, withheld by a rule made after this check showed that such values can be far off.", "check_of_the_search": "Of 139 random reactions that were searched again, with 2.5 times the effort and other random starts, 0 of 263 species and 2 of 32 saddles came out over 4 kJ/mol lower. The largest fall in a barrier was 41 kJ/mol (13%). The reaction enthalpies moved by a mean of 0.1 kJ/mol (0.04%). That leaves out 1 whose repeat hadn't ended.", "doubts": ["Some of these results are doubtful; see the notes after them."], "products_less_reactants": {"enthalpy_at_298_K_kJ_per_mol": {"ωB97M-V": 205.5, "PBE0-D3(BJ)": 221.7, "r²SCAN-D4": 255.0, "ωB97M(2)": 243.3, "CCSD(T)": 231.6}, "agreement": "The 5 values agree on its sign. They span 49 kJ/mol, or 24% of ωB97M-V's.", "its_parts_kJ_per_mol": {"ωB97M-V electronic energy": 213.6, "spin–orbit shift": 0.0, "PBE0-D3(BJ) zero-point energy": -7.1, "heating to 298 K": -1.0}, "PBE0-D3(BJ)_entropy_at_298_K_J_per_mol_K": 144, "ωB97M-V_Gibbs_energy_at_1_bar_kJ_per_mol": {"298 K": 163, "500 K": 131, "700 K": 100}, "D3(BJ)_dispersion's_part_of_PBE0's_value_kJ_per_mol": 15.9}, "the_broken_bond_in_PBE0-D3(BJ)": {"ligand": "PMe3", "distances_Å": {"Cu–P": 2.111}, "bond_order": 0.62, "relaxed_force_constant_N_per_m": 190, "ligand's_intrinsic_charge_e": 0.19, "ligand's_Bader_charge_e": 0.22, "electronic_energy_to_part_the_unrelaxed_fragments_kJ_per_mol": 234, "their_relaxation_afterwards_kJ_per_mol": {"the rest": -2, "the ligand": -3}}, "ceilings_on_the_rate": {"method": "A rough ceiling, as no path was searched: the equilibrium constant, times the rate at which the two products would rejoin if every collision of hard spheres 5 Å across did so, and at most kT/h. A barrier to rejoining, a change of spin or the need to line up makes the real rate lower, perhaps by powers of ten. It's the forward rate alone, in the high-pressure limit, so a small molecule at a reactor's pressure can be far slower, and a surface far faster. The rates aren't checked against measurements, and an error of 10 kJ/mol changes one 8-fold at 300 °C. The methods share their entropies, whose error can be tenfold too, and isn't in the spread.", "200 °C": {"log10_of_the_rate_per_s": {"ωB97M-V": -5.2, "PBE0-D3(BJ)": -7.0, "r²SCAN-D4": -10.7, "ωB97M(2)": -9.4, "CCSD(T)": -8.1}, "spread_across_methods_in_powers_of_ten": 5.5, "in_ωB97M-V": {"set_by": "the products' parting", "ΔH_kJ_per_mol": 203, "log10_of_the_prefactor_of_exp(−ΔH/RT)_per_s": 17.2}}, "300 °C": {"log10_of_the_rate_per_s": {"ωB97M-V": -1.2, "PBE0-D3(BJ)": -2.7, "r²SCAN-D4": -5.7, "ωB97M(2)": -4.6, "CCSD(T)": -3.6}, "spread_across_methods_in_powers_of_ten": 4.5, "in_ωB97M-V": {"set_by": "the products' parting", "ΔH_kJ_per_mol": 202, "log10_of_the_prefactor_of_exp(−ΔH/RT)_per_s": 17.2}}, "400 °C": {"log10_of_the_rate_per_s": {"ωB97M-V": 1.6, "PBE0-D3(BJ)": 0.3, "r²SCAN-D4": -2.3, "ωB97M(2)": -1.3, "CCSD(T)": -0.4}, "spread_across_methods_in_powers_of_ten": 3.8, "in_ωB97M-V": {"set_by": "the products' parting", "ΔH_kJ_per_mol": 200, "log10_of_the_prefactor_of_exp(−ΔH/RT)_per_s": 17.1}}}, "species": [{"species": "CuCp(PMe3)", "name": "(cyclopentadienyl)(trimethylphosphine)copper", "formula": "C8H14CuP", "spin": "singlet", "starts_relaxed": {"by the learned potential": 48, "by DFT, until clearly higher": 1}, "in_PBE0-D3(BJ)": {"bonds_to_the_centre": [{"ligand": "Cp", "count": 1, "binds": "by 5 of its 5 possible donor atoms", "distances_Å": {"Cu–C": [2.195, 2.195, 2.195, 2.197, 2.197]}, "sum_of_those_bonds'_orders": 0.51, "ligand's_intrinsic_charge_e": -0.88}, {"ligand": "PMe3", "count": 1, "distances_Å": {"Cu–P": 2.111}, "bond_order": 0.62, "relaxed_force_constant_N_per_m": 190, "ligand's_intrinsic_charge_e": 0.19}], "angles_degrees": {"Cp–Cu–P": [180]}, "centre's_charge_e": {"intrinsic": 0.69, "Bader": 0.34}, "dipole_moment_D": 5.13, "highest_filled_level_eV": -5.38, "orbital_gap_eV": 5.0, "zero_point_energy_kJ_per_mol": 518.9, "entropy_at_298_K_J_per_mol_K": 475, "strongest_harmonic_infrared_bands_[cm⁻¹,km/mol]": [[783, 175], [957, 41], [973, 153], [1027, 39], [3049, 37]], "atoms_Å": "Cu 0.000 0.000 0.000; C -1.684 0.989 1.003; C -1.839 -0.414 1.128; C -0.732 -0.914 1.859; C 0.109 0.180 2.185; C -0.480 1.357 1.657; H -2.373 1.663 0.517; H -2.667 -0.997 0.754; H -0.569 -1.944 2.139; H 1.023 0.130 2.756; H -0.093 2.359 1.755; C 2.371 -1.546 -1.779; P 1.064 -0.274 -1.803; C 0.077 -0.772 -3.254; C 1.963 1.180 -2.439; H 2.871 -1.624 -2.748; H 1.930 -2.509 -1.521; H 3.104 -1.294 -1.013; H -0.430 -1.713 -3.038; H -0.683 -0.015 -3.448; H 0.703 -0.893 -4.141; H 2.685 1.512 -1.691; H 2.485 0.952 -3.370; H 1.257 1.993 -2.609"}}, {"species": "CuCp", "name": "(cyclopentadienyl)copper", "formula": "C5H5Cu", "spin": "singlet", "spins_tried": ["singlet", "triplet"], "starts_relaxed": {"by the learned potential": 30, "by DFT, until clearly higher": 2}, "in_PBE0-D3(BJ)": {"bonds_to_the_centre": [{"ligand": "Cp", "count": 1, "binds": "by 5 of its 5 possible donor atoms", "distances_Å": {"Cu–C": [2.158, 2.158, 2.158, 2.159, 2.159]}, "sum_of_those_bonds'_orders": 0.66, "ligand's_intrinsic_charge_e": -0.9}], "centre's_charge_e": {"intrinsic": 0.89, "Bader": 0.54}, "dipole_moment_D": 2.35, "highest_filled_level_eV": -5.68, "orbital_gap_eV": 3.53, "zero_point_energy_kJ_per_mol": 216.4, "entropy_at_298_K_J_per_mol_K": 303, "strongest_harmonic_infrared_bands_[cm⁻¹,km/mol]": [[305, 9], [762, 11], [784, 159], [1019, 61], [3254, 8]], "atoms_Å": "Cu 0.000 0.000 0.000; C 1.941 -0.126 0.936; C 1.049 -1.031 1.579; C 0.610 -1.978 0.611; C 1.230 -1.658 -0.630; C 2.053 -0.514 -0.429; H 2.477 0.681 1.412; H 0.791 -1.030 2.627; H -0.038 -2.820 0.797; H 1.134 -2.216 -1.549; H 2.689 -0.052 -1.169"}}, {"species": "PMe3", "name": "trimethylphosphine", "formula": "C3H9P", "smiles": "CP(C)C", "spin": "singlet"}], "notes_on_the_results": {"doubts": ["ωB97M-V's reaction energy is 26 kJ/mol below CCSD(T)'s 240 (both electronic), so the main value is unsure."]}, "run_times": ["search over shapes, conformers and spins, with the learned potential OrbMol-v2, 3 runs (11 to 24 atoms): 17 to 159 s each on 4 vCPUs (AMD EPYC).", "PBE0-D3(BJ) relaxations and vibrations, in the DFT code (24 atoms): 330 s on 8 vCPUs (AMD EPYC).", "single points in four functionals, with PBE0's charges and bond orders, in the DFT code (24 atoms): 233 s on 8 vCPUs (AMD EPYC).", "PBE0-D3(BJ) relaxations and vibrations, in the DFT code, 2 runs (11 to 13 atoms): 23 to 204 s each on 4 vCPUs (AMD EPYC).", "single points in four functionals, with PBE0's charges and bond orders, in the DFT code, 2 runs (11 to 13 atoms): 56 to 638 s each on 4 vCPUs (AMD EPYC).", "CCSD(T) in a triple-zeta basis, and MP2 in a quadruple-zeta one, in the DFT code (24 atoms): 31 s on one H200.", "CCSD(T) in a triple-zeta basis, and MP2 in a quadruple-zeta one, in the DFT code, 2 runs (11 to 13 atoms): 18 to 72 s each on 16 vCPUs (AMD EPYC).", "PBE0-D3(BJ) single points of the two unrelaxed fragments, in the DFT code (11 atoms): 23 s on 8 vCPUs (AMD EPYC)."]}